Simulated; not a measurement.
{"formula": "Ca3Fe2O7", "space_group": "Cmc2_1", "property": "plasma frequency and Fermi velocity", "method": {"name": "r²SCAN+U (U = 2.5 eV on Fe)", "program": "The DFT code and BoltzTraP2 26.3.1", "known_error": "In our tests on 28 metals, its plasma frequencies missed the measured ones by 13% in the median and were mostly too high, most of all in the magnets Fe and FeSn, at 1.7 and 2.6 times the measured."}, "notes": ["These figures depend on the U, and this method can leave a real Mott insulator metallic.", "These are the figures of the magnetic order that is given, and can change much with that order.", "The remaining notes are on the crystal's structure and ground state.", "r²SCAN+U can choose the wrong magnetic order, or give one to a crystal that really has none."], "caution": "Some of these results are doubtful; see the notes after them.", "structure": {"cell": {"a": 19.235, "b": 5.357, "c": 5.334}, "sites": [["Ca", "4a", 0, 0.2447, 0], ["Ca", "8b", 0.1857, 0.2387, 0.0583], ["Fe", "8b", 0.0989, 0.2514, 0.5325], ["O", "4a", 0, 0.3134, 0.5427], ["O", "8b", 0.0851, 0.03, 0.2516], ["O", "8b", 0.1094, 0.4698, 0.812], ["O", "8b", 0.1973, 0.1988, 0.5222]], "relaxed_in": "r²SCAN+U (U = 2.5 eV on Fe)", "starting_structure": "a calculated one from the Materials Project"}, "values": {"plasma_frequency_eV": null, "rms_fermi_velocity_1e5_m_per_s": null, "resistivity_times_mean_free_path_1e-16_ohm_m2": null, "spin_polarisation_of_current_percent": null}, "ground_state": {"method": "r²SCAN+U", "program": "dft", "energy_above_hull_meV_per_atom": 0, "magnetic_order": "ferromagnetic", "kind_of_order_is_decided_in_this_method": false}, "notes_on_the_results": {"notes": ["The sums over the Fermi surface are at 300 K, without spin–orbit coupling. The plasma frequency is Drude's, unscreened. All electrons are taken to have one mean free path λ, which isn't calculated. Correlations that make electrons heavier are left out. The figures below failed a check, so they are only a guide, and aren't given as values.", "The plasma frequency is 2.31 eV along c, 2.28 along b and 0.40 along a, with a root mean square of 1.89. The root-mean-square velocity is 3.95 × 10⁵ m/s.", "The resistivity times λ is 45.7 × 10⁻¹⁶ Ω m² along c, 46.8 along b and 619 along a, with a harmonic mean of 66.8.", "The mean plasma frequency is 1.89 eV for the majority spin and 0.00 eV for the minority spin, which add in squares. In these sums the two spins have 0.10 and 0.00 states per eV and atom. With one relaxation time, the current's spin polarisation is 100%, in favour of the majority spin.", "These figures fail our check of the slopes at some points, where the interpolated ones are about 8% too shallow.", "The remaining notes are on the crystal's structure and ground state.", "The magnetic order is undecided, since the lowest states are too close to rank with confidence.", "The crystal comes out as a metal with its U, which suits insulators: a U favours moments, and an order of charges or orbitals that would open a gap can be missed."]}, "run_times": {"this_property": ["r²SCAN+U single point with band energies, 64 runs (24 atoms, 336 k-points, spin-polarised): from 79 s (bands at 56 k-points) to 4.5 min (bands at 320 k-points) on 16 vCPUs (AMD EPYC), summing to 2.9 h.", "BoltzTraP2, band interpolation and Boltzmann transport, 5 runs (24 atoms, 6 bands): from 2 s (56 irreducible k-points) to 29 s (2,410 irreducible k-points) on 4 vCPUs, summing to 43 s.", "BoltzTraP2, band interpolation and Boltzmann transport, 2 runs (24 atoms, 6 bands): 2.0 min (6,464 irreducible k-points) and 11 min (13,376 irreducible k-points) on 32 vCPUs (Intel Xeon).", "Together these used 53 vCPU-hours."]}}